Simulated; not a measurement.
{"formula": "Cs2NaDyCl6", "space_group": "Fm-3m", "property": "relaxed structure and formation energy", "method": {"name": "r²SCAN+rVV10", "program": "our DFT code"}, "notes": ["A learned potential took the relaxation's first steps, and DFT finished it. No distortion of lower symmetry was looked for, except any that an order of spins or orbitals brings, so the crystal may be unstable against one.", "The hull is built from a list of measured and predicted phases of these elements, in the same method. Most of those were relaxed by a learned potential and then loosely by DFT, which in a few left the potential's cell as it was.", "The formation energy is relative to bcc Cs, bcc Na, hcp Dy (taken without spin, though weak 5d moments would lower that metal by about 20 meV per atom in r²SCAN with 4f frozen) and Cl₂ molecules.", "Our list of phases has no other structure of this formula, so none was compared.", "The relaxed crystal is itself among the listed phases, one from the Materials Project.", "Dy is calculated as trivalent, with its 4f electrons held in the core, so their moment and levels are left out. Its PAW file is pslibrary's, regenerated with an added f projector that was set by agreement with VASP.", "Holding 4f in the core leaves false steps in formation energy from one lanthanide to the next. The energy above the hull mostly cancels these steps. A frozen 4f shell overstates the lanthanides' contraction. In our r²SCAN tests against measured cells, insulators' volumes were typically 2% too large with Pr or Nd and 1 to 2% too small with Dy to Tm, against 0.5% too large with Y, La or Lu.", "The gap in r²SCAN+rVV10 is usually too narrow, but the 4f levels that are left out, above all Pr's and Tb's, can really lie inside a wide gap, and make the real one narrower still."], "values": {"formation_energy_eV_per_atom": -2.544, "energy_above_hull_meV_per_atom": 0, "band_gap_eV": 5.71, "gap_is_direct": true, "least_direct_gap_eV": 5.71, "density_g_per_cm3": 3.67, "volume_Å3_per_atom": 30.06, "magnetic_order_without_4f_moments": "none", "dimensions_of_bonding": 3, "is_polar": false, "nearest_neighbours_Å": {"Dy–Cl": 2.61, "Na–Cl": 2.7, "Cs–Cl": 3.76}, "neighbours": {"Cs": "12 Cl at 3.76 Å [CsCl₁₂ cuboctahedron]", "Na": "6 Cl at 2.70 Å [NaCl₆ octahedron]", "Dy": "6 Cl at 2.61 Å [DyCl₆ octahedron]", "Cl": "1 Dy at 2.61 Å, 1 Na at 2.70 Å and 4 Cs at 3.76 Å"}, "lowest_mixture_of_other_formulas": [{"formula": "Cs2DyCl5", "space_group": "Pnma", "share_of_atoms": 0.8, "formation_energy_eV_per_atom": -2.607, "structure_is_from": "the Materials Project"}, {"formula": "NaCl", "space_group": "Fm-3m", "share_of_atoms": 0.2, "formation_energy_eV_per_atom": -2.147, "structure_is_from": "the Materials Project"}], "energy_above_that_mixture_meV_per_atom": -29}, "structure": {"cell": {"a": 10.633}, "sites": [["Cs", "8c", 0.25, 0.25, 0.25], ["Na", "4a", 0, 0, 0], ["Dy", "4b", 0.5, 0.5, 0.5], ["Cl", "24e", 0.2541, 0, 0]], "relaxed_in": "r²SCAN+rVV10", "before_relaxation": {"source": "a calculated one from the Alexandria database", "space_group": "Fm-3m", "cell": {"a": 10.903}, "sites": [["Cs", "8c", 0.25, 0.25, 0.25], ["Na", "4a", 0, 0, 0], ["Dy", "4b", 0.5, 0.5, 0.5], ["Cl", "24e", 0.2576, 0, 0]]}}, "notes_on_the_results": {"notes": ["Through its 6 Cl, Na shares corners with 6 Dy. Through its 6 Cl, Dy shares corners with 6 Na. That count leaves out Cs.", "No moments survive from a start with parallel spins.", "The band gap is direct, at Γ."], "on_the_method": {"known_error": "On compounds with a large volume per atom in our tests, it missed measured formation enthalpies by 0.06 eV per atom and volumes by 1.7% on average. Its competing phases and elements may have used any of our builds. Put on one zero, their energies agreed within 0.13 meV per atom in nine of ten, but about one magnetic run in fifty ended in another state."}}, "run_times": {"relaxation_and_ground_state": ["The learned potential PET-OMat, first guess at the structure, which DFT may not use (10 atoms): 7 s on 4 vCPUs (AMD EPYC).", "Our DFT code, r²SCAN+rVV10 single point, 2 runs (10 atoms): 9 s (5×5×5 k-mesh) and 15 s (3×3×3 k-mesh, spin-polarised) on 4 vCPUs (Intel Xeon).", "Our DFT code, r²SCAN+rVV10 relaxation (10 atoms, 3×3×3 k-mesh, 5 steps): 15 s on 4 vCPUs (Intel Xeon).", "Our DFT code, r²SCAN+rVV10 single point with band energies, 2 runs (10 atoms, 3×3×3 k-mesh): 10 s (bands at 2 k-points) and 11 s (bands at 20 k-points) on 4 vCPUs (Intel Xeon).", "Together these used 4.5 vCPU-minutes."]}}